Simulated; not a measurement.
{"formula": "MgP2", "space_group": "P4_32_12", "property": "electronic permittivity and Born charges", "method": {"name": "HSE06 perturbation theory, with the ions held, on the structure from r²SCAN", "program": "dft", "known_error": "In our tests of HSE06 on 19 crystals without moments, the electronic permittivity was typically 2% from the measured one, and at worst 35% too low."}, "notes": ["Those differ slightly, which adds to the error of any difference between the runs, and can by itself fail a check.", "The indices and the reflectance, at normal incidence, hold well below the gap and above the vibrations, and the polarisability is by Clausius and Mossotti's relation. A single permittivity is a mean over directions, and the single index and the reflectance follow from the mean electronic permittivity. The principal indices are listed lowest first, and the birefringence is their spread.", "Tensors have x along a and y in the plane of a and b, and a Born tensor is that of the atom at its site's listed position, with a row for each direction of the field. An element's sites are numbered in the structure's order.", "The structure's stability wasn't tested in HSE06.", "The remaining notes are on the crystal's structure and ground state.", "The gap in r²SCAN is typically 20 to 30% too narrow, by our tests."], "caution": "Some of these results are doubtful; see the notes after them.", "values": {"electronic_permittivity": 6.53, "refractive_index": 2.56, "principal_refractive_indices": [2.436, 2.614, 2.614], "birefringence": 0.178, "reflectance_below_the_gap": 0.191, "electronic_polarisability_Å3_per_formula_unit": 10.7, "electronic_permittivity_tensor": [[6.83, 0, 0], [0, 6.83, 0], [0, 0, 5.93]], "born_charges_e": [{"site": "Mg", "mean": 1.85, "tensor": [[1.51, -0.14, 0], [0.1, 2.01, -0.15], [0.33, -0.3, 2.03]]}, {"site": "P1", "mean": -0.95, "tensor": [[-0.78, 0.04, 0.34], [0.17, -1.13, 0.04], [0.49, 0.15, -0.94]]}, {"site": "P2", "mean": -0.9, "tensor": [[-0.86, -0.64, -0.12], [-0.51, -0.75, -0.15], [0, -0.11, -1.08]]}]}, "structure": {"cell": {"a": 5.31, "c": 19.639}, "sites": [["Mg", "8b", 0.1256, 0.3535, 0.1991], ["P", "8b", 0.0191, 0.0225, 0.6272], ["P", "8b", 0.196, 0.7199, 0.436]], "relaxed_in": "r²SCAN", "starting_structure": "a guess, made by putting other elements into another crystal's structure, and relaxing or resizing it with learned potentials"}, "ground_state": {"method": "r²SCAN", "program": "dft", "energy_above_hull_meV_per_atom": 60, "magnetic_order": "none"}, "notes_on_the_results": {"notes": ["The field's k-mesh was a little too coarse. So HSE06's response is corrected by two thirds of the change that r²SCAN shows from that mesh to a converged one, since HSE06's electronic permittivity changed by about that share in our tests. Uncorrected, the mean electronic permittivity is 6.46."]}, "run_times": {"this_property": ["HSE06 single point (24 atoms, 16 k-points): 36 s on 16 vCPUs (AMD EPYC).", "HSE06 DFPT permittivity and Born charges with their ground state (24 atoms, 16 k-points): 11 min on 32 vCPUs (AMD EPYC).", "r²SCAN DFPT permittivity and Born charges with their ground state (24 atoms, 16 k-points): 64 s on 16 vCPUs (AMD EPYC).", "r²SCAN DFPT permittivity and Born charges with their ground state (24 atoms, 32 k-points, further k-points of its own for the field's response): 59 s on 16 vCPUs (AMD EPYC).", "Together these used 6.5 vCPU-hours."]}}